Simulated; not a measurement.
{"formula": "Bi6MgO7(PO4)2", "space_group": "C2", "property": "refractive index and optical absorption", "method": {"name": "r²SCAN by independent particles, moved to HSE06's gap, without excitons, local fields, phonons or spin–orbit coupling", "program": "dft", "known_error": "In our tests on 54 crystals with direct gaps over 1.2 eV, it missed the refractive index measured below the gap by 3% on average, while Abbe numbers were about a quarter too high, and absorption near the edge was often only half the measured."}, "notes": ["If p, d or f levels of Bi form a band edge, spin–orbit coupling mixes them, which can brighten a weak or forbidden transition, though not one that parity forbids, and can shrink the spread between polarisations.", "The onsets share the error of HSE06's gap. In our tests on 56 compounds of Tl, Pb or Bi, HSE06 without spin–orbit coupling missed the measured gap by 0.5 eV on average, and was usually too wide.", "Coordinates of k are in the reciprocal axes of the conventional cell.", "The remaining notes are on the crystal's structure and ground state.", "With spin–orbit coupling a gap in r²SCAN is usually too narrow, so it needn't be nearer the real one than the gap without."], "caution": "Some of these results are doubtful; see the notes after them.", "values": {"refractive_index_at_long_wavelengths": 2.09, "electronic_permittivity": 4.36, "refractive_index_at_589_nm": 2.14, "refractive_index_at_589_nm_by_polarisation": {"nearly perpendicular to the bc plane": 2.11, "along b": 2.16, "at 3° from c": 2.16}, "birefringence_at_long_wavelengths": 0.047, "birefringence_at_589_nm": 0.051, "abbe_number": 27, "onset_of_direct_absorption_at_1_per_μm_eV": 4.47, "onset_above_band_gap_eV": 0.27, "onset_of_direct_absorption_at_10_per_μm_eV": 5.11, "direct_absorption_at_589_nm_per_μm": 0, "efficiency_of_an_ideal_solar_cell_0.5_μm_thick_by_direct_absorption_percent": 0.0}, "structure": {"cell": {"a": 15.386, "b": 5.468, "c": 16.961, "beta": 104.05}, "sites": [["Bi", "4c", 0.0273, 0, 0.7416], ["Bi", "4c", 0.0306, 0.4316, 0.407], ["Bi", "4c", 0.068, 0.433, 0.9214], ["Bi", "4c", 0.0977, 0.9321, 0.0868], ["Bi", "4c", 0.1474, 0.4662, 0.2397], ["Bi", "4c", 0.21, 0.9065, 0.3896], ["Mg", "4c", 0.1831, 0.4687, 0.7588], ["P", "4c", 0.1374, 0.8426, 0.5857], ["P", "4c", 0.2133, 0.959, 0.893], ["O", "2a", 0, 0.2075, 0], ["O", "2a", 0, 0.713, 0], ["O", "4c", 0.0213, 0.1712, 0.1601], ["O", "4c", 0.0371, 0.6647, 0.1598], ["O", "4c", 0.0403, 0.8199, 0.5969], ["O", "4c", 0.0623, 0.363, 0.7053], ["O", "4c", 0.0957, 0.1501, 0.3394], ["O", "4c", 0.1031, 0.6349, 0.3404], ["O", "4c", 0.1486, 0.6929, 0.5117], ["O", "4c", 0.1611, 0.1106, 0.5778], ["O", "4c", 0.1718, 0.9642, 0.9659], ["O", "4c", 0.1695, 0.1724, 0.835], ["O", "4c", 0.1836, 0.4923, 0.0872], ["O", "4c", 0.189, 0.7166, 0.8448], ["O", "4c", 0.2081, 0.83, 0.262], ["O", "4c", 0.2003, 0.7231, 0.6633]], "relaxed_in": "r²SCAN", "starting_structure": "a guess, made by putting other elements into another crystal's structure, and relaxing or resizing it with learned potentials"}, "ground_state": {"method": "r²SCAN", "program": "dft", "energy_above_hull_meV_per_atom": 0, "magnetic_order": "none"}, "notes_on_the_results": {"notes": ["Every transition is moved up by 0.76 eV, which makes the least direct gap 4.20 eV, as in HSE06. That is also its band gap.", "The transition across r²SCAN's least direct gap, at the zone-boundary point k = (0, 0, 0.5), is forbidden or nearly so: its Kane energy 2|p|²/m is under 0.01 eV. The first transition at that point whose mean Kane energy is 1 eV or more lies 1.21 eV higher.", "Some polarisation reaches 1 per μm at 4.32 eV, and at 4.83 eV all of them do, a spread of 0.51 eV. The first polarisation lies at 15° from a and the last along b, 90° apart.", "Up to 11 eV, the mean ε₂, smoothed by 0.1 eV, has a peak of 6.5 at 8.2 eV.", "Spin–orbit coupling, which is left out, narrows the least direct gap by 0.39 eV, and may move the onsets by as much.", "The remaining notes are on the crystal's structure and ground state.", "The ground state's band edges weren't searched for again with spin–orbit coupling, so its gap with that may be too wide.", "Without spin–orbit coupling, a wide gap in r²SCAN of an oxide of Bi is typically within about 10% of the measured edge of absorption."]}, "run_times": {"this_property": ["HSE06 single point with band energies (48 atoms, 15 k-points, bands at 5 k-points): 81 s on 32 vCPUs (AMD EPYC).", "r²SCAN single point with independent-particle optics (48 atoms, 30 k-points, 346 bands, k·p interpolation between the k-points): 1.9 min on 16 vCPUs (AMD EPYC).", "r²SCAN single point with independent-particle optics (48 atoms, 30 k-points, 1 k-point for the optics, 76 empty bands): 69 s on 16 vCPUs (AMD EPYC).", "Together these used 92 vCPU-minutes."]}}